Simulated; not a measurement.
{"series": "Capture at the (0/-1) level of Al on a cation's site, in several hosts", "what_changes": "the host", "about": "These values are gathered from the members' own records, and the series may have further members that aren't given here. A pair of members is compared in the methods that have both. The methods disagree on it if two put it in opposite orders, each by more than any stated margin, and it's otherwise too close to tell if one is within that margin. Signs are counted likewise. A percentage is null where the mean size is within the margin. Agreement between methods doesn't show that they're right.", "quantities": [{"quantity": "the level above the valence band, in eV", "methods_and_checks": ["DFT, in supercells of 120 to 224 sites, with the screened hybrid HSE06, r²SCAN with 1/ε∞ of exact exchange (DD-r²SCAN), the middle-range hybrid HISS and plain r²SCAN. Each has its own band edges and its own curves, along the line between the two charges' minima. A small v is a vacancy. HSE06's levels passed their lab check, missing 55 measured ones, mostly in Si, Ge and GaN, by 0.13 eV on average (10% of the gap), while HISS's and r²SCAN's failed it. HSE06's differences within a host missed by 0.14 eV, nearly their own mean size, its only three in oxides were about 0.4 eV too shallow, and no gate oxide or silicon nitride was checked."], "members": [{"member": "Al_Sn in rutile SnO₂", "note": "Its own record has further notes.", "HSE06": 0.76, "DD-r²SCAN": 1.42, "HISS": 1.42}, {"member": "Al_Ti in tetragonal SrTiO₃", "note": "0 is never the stable charge. Its own record has further notes.", "HSE06": 0.31, "DD-r²SCAN": 0.55, "HISS": 0.75}, {"member": "Al_Ti in rutile TiO₂", "note": "Its own record has further notes.", "HSE06": 0.35, "DD-r²SCAN": 0.42, "HISS": 0.88}, {"member": "Al_Ti in anatase TiO₂", "note": "Its own record has further notes. The search for starts, in HSE06 or r²SCAN, met a state well under its own lowest Al_Ti(0), at this charge or another, in which the host had rearranged further or another defect had formed. That state wasn't taken as a start.", "HSE06": 0.77, "DD-r²SCAN": 0.98, "HISS": 1.35}, {"member": "Al_Ge in rutile GeO₂", "DD-r²SCAN": 0.92}, {"member": "Al_La in hexagonal La₂O₃", "note": "Its own record has further notes. The carrier lies on a few of the host's atoms, with much of it far from the defect. So this is probably the host's own polaron, held at most by the defect's charge and strain.", "HSE06": 4.81, "DD-r²SCAN": 5.32, "HISS": 5.47, "r²SCAN": 4.05}, {"member": "Al_Zr in monoclinic ZrO₂", "note": "Its own record has further notes. The search for starts, in HSE06 or r²SCAN, met a state well under its own lowest Al_Zr(0), at this charge or another, in which the host had rearranged further or another defect had formed. That state wasn't taken as a start."}, {"member": "Al_B in bulk hexagonal BN", "note": "-1 is never the stable charge. Its own record has further notes.", "HSE06": 5.21, "DD-r²SCAN": 5.86, "HISS": 5.84, "r²SCAN": 4.56}, {"member": "Al_Ge in quartz-type GeO₂", "note": "Its own record has further notes.", "HSE06": 1.47, "DD-r²SCAN": 2.76, "HISS": 2.12, "r²SCAN": 0.84}, {"member": "Al_Hf in Hf₀.₅Zr₀.₅O₂ in hafnia's polar orthorhombic form, with Hf and Zr in alternate (001) planes", "note": "Its own record has further notes. The search for starts, in HSE06 or r²SCAN, met a state well under its own lowest Al_Hf(0), at this charge or another, in which the host had rearranged further or another defect had formed. That state wasn't taken as a start.", "HSE06": 1.05, "DD-r²SCAN": 1.48, "HISS": 1.62}, {"member": "Al_Zr in Hf₀.₅Zr₀.₅O₂ in hafnia's polar orthorhombic form, with Hf and Zr in alternate (001) planes", "note": "Its own record has further notes. The search for starts, in HSE06 or r²SCAN, met a state well under its own lowest Al_Zr(0), at this charge or another, in which the host had rearranged further or another defect had formed. That state wasn't taken as a start.", "HSE06": 1.03, "DD-r²SCAN": 1.46, "HISS": 1.6, "r²SCAN": 0.36}, {"member": "Al_Y in bixbyite Y₂O₃", "note": "It lies on site 2 of Y's 2 kinds (6 O at a mean 2.28 Å in the crystal).", "HSE06": 5.31, "DD-r²SCAN": 6.03, "HISS": 6.01, "r²SCAN": 4.51}, {"member": "Al_Sc in bixbyite Sc₂O₃", "note": "It lies on site 1 of Sc's 2 kinds (6 O at a mean 2.12 Å in the crystal). It's outside the gap in r²SCAN.", "HSE06": 5.58, "DD-r²SCAN": 6.17, "HISS": 6.36, "r²SCAN": 4.69}, {"member": "Al_Hf in monoclinic HfO₂", "note": "Its own record has further notes. The search for starts, in HSE06 or r²SCAN, met a state well under its own lowest Al_Hf(0), at this charge or another, in which the host had rearranged further or another defect had formed. That state wasn't taken as a start.", "DD-r²SCAN": 1.38, "HISS": 1.44}, {"member": "Al_Si in β-Si₃N₄", "HSE06": 0.59, "HISS": 1.02}, {"member": "Al_Hf in polar orthorhombic HfO₂", "note": "Its own record has further notes. The search for starts, in HSE06 or r²SCAN, met a state well under its own lowest Al_Hf(0), at this charge or another, in which the host had rearranged further or another defect had formed. That state wasn't taken as a start.", "HSE06": 1.03, "DD-r²SCAN": 1.5, "HISS": 1.6, "r²SCAN": 0.36}, {"member": "Al_Si in zircon, ZrSiO₄", "note": "Its own record has further notes. The search for starts, in HSE06 or r²SCAN, met a state well under its own lowest Al_Si(0), at this charge or another, in which the host had rearranged further or another defect had formed. That state wasn't taken as a start.", "HSE06": 0.62, "DD-r²SCAN": 1.34, "HISS": 1.22}, {"member": "Al_Si in orthorhombic Si₂N₂O", "HSE06": 0.76, "r²SCAN": 0.35}, {"member": "Al_Si in hafnon, HfSiO₄", "note": "Its own record has further notes. The search for starts, in HSE06 or r²SCAN, met a state well under its own lowest Al_Si(0), at this charge or another, in which the host had rearranged further or another defect had formed. That state wasn't taken as a start.", "HSE06": 0.65, "DD-r²SCAN": 1.45, "HISS": 1.26}, {"member": "Al_Si in α-quartz SiO₂", "note": "Its own record has further notes.", "DD-r²SCAN": 3.06, "HISS": 1.91}]}, {"quantity": "the mean of the two charges' relaxation energies, in eV", "methods_and_checks": ["DFT, in supercells of 120 to 224 sites, with the screened hybrid HSE06, r²SCAN with 1/ε∞ of exact exchange (DD-r²SCAN), the middle-range hybrid HISS and plain r²SCAN. Each has its own band edges and its own curves, along the line between the two charges' minima. A small v is a vacancy. These missed their lab check: 20 in HSE06, mostly in GaN, were too large by 0.17 eV on average (53% of their mean), as an offset and not a factor, though changes within a host were good to 28%."], "members": [{"member": "Al_Sn in rutile SnO₂", "note": "Its own record has further notes. HSE06's and r²SCAN's rest on an extended curve.", "HISS": 1.42, "r²SCAN": 0.36}, {"member": "Al_Ti in tetragonal SrTiO₃", "note": "0 is never the stable charge. Its own record has further notes. HSE06's, DD-r²SCAN's and HISS's rest on an extended curve.", "HSE06": 1.06, "DD-r²SCAN": 1.13, "HISS": 1.35}, {"member": "Al_Ti in rutile TiO₂", "note": "Its own record has further notes. HSE06's, DD-r²SCAN's and HISS's rest on an extended curve.", "HSE06": 1.36, "HISS": 1.61}, {"member": "Al_Ti in anatase TiO₂", "note": "Its own record has further notes. HSE06's, DD-r²SCAN's and r²SCAN's rest on an extended curve.", "HSE06": 1.36, "HISS": 1.66, "r²SCAN": 0.93}, {"member": "Al_Ge in rutile GeO₂", "note": "HSE06's, DD-r²SCAN's and HISS's rest on an extended curve.", "DD-r²SCAN": 1.42, "HISS": 1.51}, {"member": "Al_La in hexagonal La₂O₃", "note": "Its own record has further notes. The carrier lies on a few of the host's atoms, with much of it far from the defect. So this is probably the host's own polaron, held at most by the defect's charge and strain. HSE06's, DD-r²SCAN's, HISS's and r²SCAN's rest on an extended curve.", "HSE06": 0.97, "DD-r²SCAN": 1.03, "HISS": 1.03}, {"member": "Al_Zr in monoclinic ZrO₂", "note": "Its own record has further notes. HSE06's, DD-r²SCAN's and r²SCAN's rest on an extended curve.", "DD-r²SCAN": 1.43, "HISS": 1.58}, {"member": "Al_B in bulk hexagonal BN", "note": "-1 is never the stable charge. Its own record has further notes. HSE06's, HISS's and r²SCAN's rest on an extended curve. In DD-r²SCAN the relaxation energy of Al_B(-1) is from a calculated point that the curves leave out, where the carrier has partly spread.", "DD-r²SCAN": 1.54}, {"member": "Al_Ge in quartz-type GeO₂", "note": "Its own record has further notes. r²SCAN's rests on an extended curve.", "HSE06": 1.06, "DD-r²SCAN": 1.46, "HISS": 1.45, "r²SCAN": 0.61}, {"member": "Al_Hf in Hf₀.₅Zr₀.₅O₂ in hafnia's polar orthorhombic form, with Hf and Zr in alternate (001) planes", "note": "Its own record has further notes. HSE06's and r²SCAN's rest on an extended curve.", "DD-r²SCAN": 1.45, "HISS": 1.6, "r²SCAN": 1.12}, {"member": "Al_Zr in Hf₀.₅Zr₀.₅O₂ in hafnia's polar orthorhombic form, with Hf and Zr in alternate (001) planes", "note": "Its own record has further notes. HSE06's and r²SCAN's rest on an extended curve.", "HSE06": 1.4, "DD-r²SCAN": 1.46, "HISS": 1.6}, {"member": "Al_Y in bixbyite Y₂O₃", "note": "It lies on site 2 of Y's 2 kinds (6 O at a mean 2.28 Å in the crystal). HSE06's, DD-r²SCAN's, HISS's and r²SCAN's rest on an extended curve.", "DD-r²SCAN": 1.27, "HISS": 1.26, "r²SCAN": 1.14}, {"member": "Al_Sc in bixbyite Sc₂O₃", "note": "It lies on site 1 of Sc's 2 kinds (6 O at a mean 2.12 Å in the crystal). HSE06's, DD-r²SCAN's, HISS's and r²SCAN's rest on an extended curve.", "HSE06": 1.18, "DD-r²SCAN": 1.21, "HISS": 1.24}, {"member": "Al_Hf in monoclinic HfO₂", "note": "Its own record has further notes. HSE06's, DD-r²SCAN's and r²SCAN's rest on an extended curve.", "HSE06": 1.25, "DD-r²SCAN": 1.42, "HISS": 1.54}, {"member": "Al_Si in β-Si₃N₄", "note": "HSE06's, DD-r²SCAN's and r²SCAN's rest on an extended curve.", "HSE06": 0.79, "DD-r²SCAN": 0.92, "HISS": 0.98}, {"member": "Al_Hf in polar orthorhombic HfO₂", "note": "Its own record has further notes. HSE06's and r²SCAN's rest on an extended curve.", "HSE06": 1.38, "DD-r²SCAN": 1.46, "HISS": 1.59, "r²SCAN": 1.11}, {"member": "Al_Si in zircon, ZrSiO₄", "note": "Its own record has further notes. HSE06's, HISS's and r²SCAN's rest on an extended curve.", "HSE06": 1.21, "HISS": 1.5, "r²SCAN": 0.38}, {"member": "Al_Si in orthorhombic Si₂N₂O", "note": "HSE06's and r²SCAN's rest on an extended curve.", "DD-r²SCAN": 1.12, "HISS": 1.14, "r²SCAN": 0.37}, {"member": "Al_Si in hafnon, HfSiO₄", "note": "Its own record has further notes. HSE06's and r²SCAN's rest on an extended curve.", "HSE06": 1.2, "DD-r²SCAN": 1.34, "HISS": 1.45, "r²SCAN": 0.41}, {"member": "Al_Si in α-quartz SiO₂", "note": "Its own record has further notes. r²SCAN's rests on an extended curve.", "HSE06": 1.03, "HISS": 1.5, "r²SCAN": 0.58}]}, {"quantity": "the classical barrier to capturing an electron, in eV, where the level is in the gap and the curves give one under 2.5", "methods_and_checks": ["DFT, in supercells of 120 to 224 sites, with the screened hybrid HSE06, r²SCAN with 1/ε∞ of exact exchange (DD-r²SCAN), the middle-range hybrid HISS and plain r²SCAN. Each has its own band edges and its own curves, along the line between the two charges' minima. A small v is a vacancy. These missed their lab check: half of 16 in HSE06 were 0.12 to 2.3 eV where the measured activation energy is under 0.09, so a high one doesn't show that the real capture is slow."], "members": [{"member": "Al_Sn in rutile SnO₂", "note": "Its own record has further notes."}, {"member": "Al_Ti in tetragonal SrTiO₃", "note": "0 is never the stable charge. Its own record has further notes."}, {"member": "Al_Ti in rutile TiO₂", "note": "Its own record has further notes."}, {"member": "Al_Ti in anatase TiO₂", "note": "Its own record has further notes."}, {"member": "Al_Ge in rutile GeO₂"}, {"member": "Al_La in hexagonal La₂O₃", "note": "Its own record has further notes. The carrier lies on a few of the host's atoms, with much of it far from the defect. So this is probably the host's own polaron, held at most by the defect's charge and strain. DD-r²SCAN's and r²SCAN's rest on an extended curve.", "HSE06": 0.07, "DD-r²SCAN": 0.02, "HISS": 0.09}, {"member": "Al_Zr in monoclinic ZrO₂", "note": "Its own record has further notes."}, {"member": "Al_B in bulk hexagonal BN", "note": "-1 is never the stable charge. Its own record has further notes. HSE06's, DD-r²SCAN's, HISS's and r²SCAN's rest on an extended curve.", "DD-r²SCAN": 0.08}, {"member": "Al_Ge in quartz-type GeO₂", "note": "Its own record has further notes."}, {"member": "Al_Hf in Hf₀.₅Zr₀.₅O₂ in hafnia's polar orthorhombic form, with Hf and Zr in alternate (001) planes", "note": "Its own record has further notes."}, {"member": "Al_Zr in Hf₀.₅Zr₀.₅O₂ in hafnia's polar orthorhombic form, with Hf and Zr in alternate (001) planes", "note": "Its own record has further notes."}, {"member": "Al_Y in bixbyite Y₂O₃", "note": "It lies on site 2 of Y's 2 kinds (6 O at a mean 2.28 Å in the crystal). DD-r²SCAN's and r²SCAN's rest on an extended curve.", "DD-r²SCAN": 0.04}, {"member": "Al_Sc in bixbyite Sc₂O₃", "note": "It lies on site 1 of Sc's 2 kinds (6 O at a mean 2.12 Å in the crystal). HSE06's and DD-r²SCAN's rest on an extended curve.", "DD-r²SCAN": 0.08}, {"member": "Al_Hf in monoclinic HfO₂", "note": "Its own record has further notes. HSE06's is over 2.5."}, {"member": "Al_Si in β-Si₃N₄", "note": "HSE06's is over 2.5."}, {"member": "Al_Hf in polar orthorhombic HfO₂", "note": "Its own record has further notes."}, {"member": "Al_Si in zircon, ZrSiO₄", "note": "Its own record has further notes. HSE06's is over 2.5."}, {"member": "Al_Si in orthorhombic Si₂N₂O", "note": "HSE06's is over 2.5."}, {"member": "Al_Si in hafnon, HfSiO₄", "note": "Its own record has further notes. HSE06's is over 2.5."}, {"member": "Al_Si in α-quartz SiO₂", "note": "Its own record has further notes. HSE06's is over 2.5."}]}, {"quantity": "the classical barrier to capturing a hole, in eV, where the level is in the gap and the curves give one under 2.5", "methods_and_checks": ["DFT, in supercells of 120 to 224 sites, with the screened hybrid HSE06, r²SCAN with 1/ε∞ of exact exchange (DD-r²SCAN), the middle-range hybrid HISS and plain r²SCAN. Each has its own band edges and its own curves, along the line between the two charges' minima. A small v is a vacancy. These missed their lab check: half of 16 in HSE06 were 0.12 to 2.3 eV where the measured activation energy is under 0.09, so a high one doesn't show that the real capture is slow."], "members": [{"member": "Al_Sn in rutile SnO₂", "note": "Its own record has further notes. HSE06's, DD-r²SCAN's, HISS's and r²SCAN's rest on an extended curve.", "HSE06": 0.02, "DD-r²SCAN": 0.01, "HISS": 0.0, "r²SCAN": 0.02}, {"member": "Al_Ti in tetragonal SrTiO₃", "note": "0 is never the stable charge. Its own record has further notes. HSE06's, DD-r²SCAN's and HISS's rest on an extended curve.", "DD-r²SCAN": 0.06, "HISS": 0.07}, {"member": "Al_Ti in rutile TiO₂", "note": "Its own record has further notes. HSE06's, DD-r²SCAN's and HISS's rest on an extended curve.", "HISS": 0.09}, {"member": "Al_Ti in anatase TiO₂", "note": "Its own record has further notes. HSE06's, DD-r²SCAN's, HISS's and r²SCAN's rest on an extended curve.", "HSE06": 0.04, "DD-r²SCAN": 0.01, "HISS": 0.01}, {"member": "Al_Ge in rutile GeO₂", "note": "HSE06's, DD-r²SCAN's and HISS's rest on an extended curve.", "DD-r²SCAN": 0.04, "HISS": 0.07}, {"member": "Al_La in hexagonal La₂O₃", "note": "Its own record has further notes. The carrier lies on a few of the host's atoms, with much of it far from the defect. So this is probably the host's own polaron, held at most by the defect's charge and strain. HSE06's is over 2.5."}, {"member": "Al_Zr in monoclinic ZrO₂", "note": "Its own record has further notes. HSE06's, DD-r²SCAN's, HISS's and r²SCAN's rest on an extended curve.", "HSE06": 0.02, "DD-r²SCAN": 0.0, "HISS": 0.0, "r²SCAN": 0.07}, {"member": "Al_B in bulk hexagonal BN", "note": "-1 is never the stable charge. Its own record has further notes. HSE06's is over 2.5."}, {"member": "Al_Ge in quartz-type GeO₂", "note": "Its own record has further notes. r²SCAN's rests on an extended curve. In HSE06 the carrier moves to other atoms on the way to the valence band, and the curves follow it.", "r²SCAN": 0.05}, {"member": "Al_Hf in Hf₀.₅Zr₀.₅O₂ in hafnia's polar orthorhombic form, with Hf and Zr in alternate (001) planes", "note": "Its own record has further notes. HSE06's, DD-r²SCAN's and r²SCAN's rest on an extended curve.", "HSE06": 0.01, "DD-r²SCAN": 0.0, "HISS": 0.0, "r²SCAN": 0.09}, {"member": "Al_Zr in Hf₀.₅Zr₀.₅O₂ in hafnia's polar orthorhombic form, with Hf and Zr in alternate (001) planes", "note": "Its own record has further notes. HSE06's, DD-r²SCAN's and r²SCAN's rest on an extended curve.", "HSE06": 0.02, "DD-r²SCAN": 0.0, "HISS": 0.0}, {"member": "Al_Y in bixbyite Y₂O₃", "note": "It lies on site 2 of Y's 2 kinds (6 O at a mean 2.28 Å in the crystal). HSE06's is over 2.5."}, {"member": "Al_Sc in bixbyite Sc₂O₃", "note": "It lies on site 1 of Sc's 2 kinds (6 O at a mean 2.12 Å in the crystal). HSE06's is over 2.5."}, {"member": "Al_Hf in monoclinic HfO₂", "note": "Its own record has further notes. HSE06's, DD-r²SCAN's, HISS's and r²SCAN's rest on an extended curve.", "HSE06": 0.02, "DD-r²SCAN": 0.0, "HISS": 0.0}, {"member": "Al_Si in β-Si₃N₄", "note": "HSE06's, DD-r²SCAN's, HISS's and r²SCAN's rest on an extended curve.", "HSE06": 0.01, "DD-r²SCAN": 0.03, "HISS": 0.01, "r²SCAN": 0.02}, {"member": "Al_Hf in polar orthorhombic HfO₂", "note": "Its own record has further notes. HSE06's, DD-r²SCAN's and r²SCAN's rest on an extended curve.", "HSE06": 0.01, "DD-r²SCAN": 0.0, "HISS": 0.0}, {"member": "Al_Si in zircon, ZrSiO₄", "note": "Its own record has further notes. HSE06's, DD-r²SCAN's, HISS's and r²SCAN's rest on an extended curve.", "HSE06": 0.05, "DD-r²SCAN": 0.0, "HISS": 0.01, "r²SCAN": 0.04}, {"member": "Al_Si in orthorhombic Si₂N₂O", "note": "HSE06's, DD-r²SCAN's, HISS's and r²SCAN's rest on an extended curve.", "HSE06": 0.0, "DD-r²SCAN": 0.09, "HISS": 0.0, "r²SCAN": 0.0}, {"member": "Al_Si in hafnon, HfSiO₄", "note": "Its own record has further notes. HSE06's, DD-r²SCAN's, HISS's and r²SCAN's rest on an extended curve.", "HSE06": 0.04, "DD-r²SCAN": 0.0, "HISS": 0.01, "r²SCAN": 0.04}, {"member": "Al_Si in α-quartz SiO₂", "note": "Its own record has further notes. DD-r²SCAN's and r²SCAN's rest on an extended curve. In HSE06 the carrier moves to other atoms on the way to the valence band, and the curves follow it.", "r²SCAN": 0.05}]}]}